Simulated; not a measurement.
{"formula": "CaYAu2In4", "space_group": "Amm2", "property": "orbital make-up of the electronic states", "method": {"name": "r²SCAN, with Löwdin's projections of the states", "program": "our DFT code", "known_error": "In our tests on 61 crystals, our DFT code and VASP agreed within 0.05 eV on a centre and 1 point on a share nine times in ten, but another choice of orbitals often changes a share by 10 to 60% of itself, and typically moves a centre by 0.1 eV, or by 0.3 for an early metal's d and 0.7 for a metal's p."}, "notes": ["Our DFT code projects the states on free atoms' orbitals, made orthogonal by Löwdin's method, and our own script averages over energy, so counts and shares are approximate.", "A shell's centre is the mean energy of the middle 80% of its filled states, over all its element's atoms, and its marks are the means around their 10% and 90% points. Its count includes its share of the bonds, so a formally empty shell has one too.", "Energies are from the Fermi level, and states are counted down to −12 eV, or −17 for Y 4d, In 5s and In 5p. A shell may have gaps between its marks, so its centre is a mean and needn't be a level. Weight in a distant band can pull a mark far out, and the centre too.", "Densities of states are of both spins, and are converged to about 5%, except beside narrow peaks and in dips. Those at the Fermi level are averaged over about 0.1 eV, so beside a steep edge they take in its tail.", "The rest of the states lies in shells that aren't named, such as most elements' outer s, or in no orbital, as between the atoms. Most metals' empty p shells aren't projected on, so their neighbours' counts and shares take in part of that weight.", "The empty d shell of Ca is projected on for the shares, and not for the counts.", "The d shells of Ca and Y are wide enough to take in part of the neighbours' states, so their weight in the filled states and at the Fermi level can be too high.", "These states are calculated without spin–orbit coupling, which would split Au 5d and In 5p."], "values": {"filled_shells": {"Y 4d": {"electrons_per_atom": 2.1, "centre_eV": -2.4, "lower_mark_eV": -6.6, "upper_mark_eV": -0.3}, "Au 5d": {"electrons_per_atom": 9.6, "centre_eV": -5.31, "lower_mark_eV": -6.1, "upper_mark_eV": -4.3}, "In 5s": {"electrons_per_atom": 1.2, "centre_eV": -6.11, "lower_mark_eV": -8.8, "upper_mark_eV": -2.0}, "In 5p": {"electrons_per_atom": 2.4, "centre_eV": -3.14, "lower_mark_eV": -7.1, "upper_mark_eV": -0.7}}, "states_at_the_fermi_level_per_eV_per_atom": 0.24, "mean_states_per_eV_per_atom_in_ranges_from_the_fermi_level": {"−1.5 to 0 eV": 0.41, "−0.3 to 0 eV": 0.29, "0 to 0.3 eV": 0.29, "0 to 1.5 eV": 0.43}, "shares_at_the_fermi_level_percent": {"In 5p": 38, "Y 4d": 31, "Ca 3d": 11, "In 5s": 7, "Au 5d": 5, "the rest": 9}, "states_at_the_fermi_level_per_eV_per_atom_of_its_element": {"Ca 3d": 0.22, "Y 4d": 0.6, "Au 5d": 0.047, "In 5s": 0.033, "In 5p": 0.18}}, "structure": {"cell": {"a": 7.471, "b": 4.578, "c": 10.82}, "sites": [["Ca", "2a", 0, 0, 0], ["Y", "2b", 0.5, 0, 0.155], ["Au", "2a", 0, 0, 0.2865], ["Au", "2b", 0.5, 0, 0.8688], ["In", "4c", 0.2017, 0, 0.7092], ["In", "4c", 0.3001, 0, 0.444]], "relaxed_in": "r²SCAN", "starting_structure": "a calculated one from the Open Quantum Materials Database"}, "ground_state": {"method": "r²SCAN", "program": "our DFT code", "energy_above_hull_meV_per_atom": 21, "magnetic_order": "none"}, "notes_on_the_results": {"notes": ["Within 1.5 eV of the Fermi level the density of states, per eV and atom and averaged over about 0.1 eV, is highest (0.71) at +1.40 eV. Within 1.5 eV of the Fermi level it is lowest (0.23) at +0.05 eV."]}, "run_times": {"this_property": ["Our DFT code, r²SCAN single point with density of states, 2 runs (8 atoms, 405 k-points, 2,304-point k-mesh for the density of states): 41 to 54 s each on 16 vCPUs (AMD EPYC).", "Of these, the runs added for the analysis of the shells (methods run: r²SCAN) used 11 vCPU-minutes.", "Of these, the runs added for the analysis of the Fermi level (methods run: r²SCAN) used 14 vCPU-minutes.", "A calculation may also rest on runs that weren't added for it."]}}